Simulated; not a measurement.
{"formula": "CaB2N2H10", "space_group": "C2", "property": "refractive index and optical absorption", "method": {"name": "r²SCAN+rVV10 by independent particles, moved to HSE06's gap, without excitons, local fields, phonons or spin–orbit coupling", "program": "dft", "known_error": "In our tests on 54 crystals with direct gaps over 1.2 eV, it missed the refractive index measured below the gap by 3% on average, while Abbe numbers were about a quarter too high, and absorption near the edge was often only half the measured."}, "notes": ["Local fields would lower the index and the absorption most for light polarised perpendicular to its layers. In our tests on four layered semiconductors, that index less the one within the layers was 0.2 to 0.6 too high, so a large birefringence may be half the real one, and a small one many times too small or of the wrong sign.", "Coordinates of k are in the reciprocal axes of the conventional cell.", "The remaining notes are on the crystal's structure and ground state.", "The gap in r²SCAN+rVV10 is typically 20 to 30% too narrow, by our tests."], "values": {"refractive_index_at_long_wavelengths": 1.66, "electronic_permittivity": 2.76, "refractive_index_at_589_nm": 1.68, "refractive_index_at_589_nm_by_polarisation": {"at 22° from c": 1.67, "along b": 1.69, "at 26° from a": 1.69}, "birefringence_at_long_wavelengths": 0.013, "birefringence_at_589_nm": 0.014, "abbe_number": 48, "onset_of_direct_absorption_at_1_per_μm_eV": 5.82, "onset_above_band_gap_eV": 0.63, "onset_of_direct_absorption_at_10_per_μm_eV": 6.81, "direct_absorption_at_589_nm_per_μm": 0, "efficiency_of_an_ideal_solar_cell_0.5_μm_thick_by_direct_absorption_percent": 0.0}, "structure": {"cell": {"a": 9.037, "b": 4.201, "c": 6.316, "beta": 93.45}, "sites": [["Ca", "2a", 0, 0, 0], ["B", "4c", 0.1713, 0.5087, 0.2168], ["N", "4c", 0.1679, 0.098, 0.7147], ["H", "4c", 0.0746, 0.6628, 0.3026], ["H", "4c", 0.1356, -0.0133, 0.5767], ["H", "4c", 0.1515, 0.2281, 0.2593], ["H", "4c", 0.1474, 0.5388, 0.0211], ["H", "4c", 0.1569, 0.3338, 0.6812]], "relaxed_in": "r²SCAN+rVV10", "starting_structure": "a calculated one from the Materials Project"}, "ground_state": {"method": "r²SCAN+rVV10", "program": "dft", "energy_above_hull_meV_per_atom": 37, "magnetic_order": "none"}, "notes_on_the_results": {"notes": ["Every transition is moved up by 1.04 eV, which makes the least direct gap 5.81 eV, as in HSE06. The band gap in HSE06 is 5.18 eV, and without phonons nothing is absorbed between the two.", "The transition across r²SCAN+rVV10's least direct gap, at the zone-boundary point k = (1, 0, 0), is weak: its Kane energy 2|p|²/m is 0.68 eV, as a mean over polarisations. The first transition at that point whose mean Kane energy is 1 eV or more lies 1.53 eV higher.", "Some polarisation reaches 1 per μm at 5.81 eV, and at 6.28 eV all of them do, a spread of 0.47 eV. The first polarisation lies at 36° from c and the last along b, 90° apart.", "Up to 13 eV, the mean ε₂, smoothed, has peaks of 2.5 at 7.4 eV and 3.3 at 10.9 eV.", "The onsets share the error of HSE06's gap. In our tests on crystals other than halides to which it gave 4 to 6 eV, HSE06 missed 14 measured band gaps by 0.4 eV on average, nearly always too narrow, and 28 edges of absorption by as much, either way."]}, "run_times": {"this_property": ["HSE06 single point with band energies (15 atoms, 50 k-points, bands at 5 k-points): 18 s on 16 vCPUs (AMD EPYC).", "r²SCAN+rVV10 single point with independent-particle optics, 2 runs (15 atoms, 162 k-points): 24 s (1 k-point for the optics, 29 empty bands) and 3.7 min (38 empty bands) on 4 vCPUs (AMD EPYC).", "Together these used 21 vCPU-minutes."]}}